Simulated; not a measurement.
{"formula": "Rb3UPu2S6", "space_group": "C2/m", "property": "electric field gradients and quadrupole couplings", "method": {"name": "r²SCAN+rVV10", "program": "dft", "known_error": "In our tests on 74 crystals, none a known magnet or with a U, 83 quadrupole couplings lay typically 10% from the measured ones, but small ones can be far off, and in four salts with nearly degenerate d orbitals Fe's Mössbauer splittings were mostly 1.6 to 3 times too large."}, "notes": ["The gradients are for atoms at rest. Vzz is the tensor's principal value of largest size. A coupling is the size of eQVzz/h, for the isotope's tabulated quadrupole moment Q (Stone, IAEA, INDC(NDS)-0833, 2021). A site's number counts its element's sites in the structure's order.", "Spin–orbit coupling is left out, which can move the gradients at and beside U and Pu. In our tests it moved some heavy elements' by next to nothing, and Bi's in Bi₂Se₃ by over half.", "The gradients are those of the magnetic state, whose order, uneven filling of the orbitals or slight distortion can give a site a gradient or an asymmetry that the structure's symmetry forbids. Where it makes a site's atoms differ, the largest is given. An NQR line leaves out the hyperfine field of that order, which would split it.", "The remaining notes are on the crystal's structure and ground state.", "A partly filled 5f shell has several states in r²SCAN, and a calculation can end in one that is up to 0.1 eV per atom above the lowest, with another gap and another ranking of the magnetic orders.", "The ground state's moments on uranium and plutonium are the spins alone, without the orbital moments that spin–orbit coupling brings. The real moments on uranium and plutonium, and their order, may be quite different, or they may vanish.", "r²SCAN puts the filled 5f levels of uranium and plutonium too high and the empty ones too low, so the real gap may be much wider than r²SCAN's.", "r²SCAN+rVV10 can choose the wrong magnetic order, or give one to a crystal that really has none."], "caution": "Some of these results are doubtful; see the notes after them.", "structure": {"cell": {"a": 7.209, "b": 12.461, "c": 7.969, "beta": 107.7}, "sites": [["Rb", "2a", 0, 0, 0], ["Rb", "4g", 0, 0.3327, 0], ["U", "2d", 0, 0.5, 0.5], ["Pu", "4h", 0, 0.1665, 0.5], ["S", "4i", 0.2339, 0, 0.6958], ["S", "8j", 0.2302, 0.3351, 0.6965]], "relaxed_in": "r²SCAN+rVV10", "starting_structure": "a calculated one from the Alexandria database"}, "values": {"sites": {"Rb1": {"Vzz_1e21_V_per_m2": -5.82, "asymmetry": 0.0, "Vzz_axis": "at 45° to its shortest bond (to S)", "isotope": "87Rb", "quadrupole_coupling_size_MHz": 18.8, "highest_NQR_line_MHz": 9.4}, "Rb2": {"Vzz_1e21_V_per_m2": -5.9, "asymmetry": 0.0, "Vzz_axis": "at 44° to its shortest bond (to S)", "isotope": "87Rb", "quadrupole_coupling_size_MHz": 19.0, "highest_NQR_line_MHz": 9.51}, "U": {"Vzz_1e21_V_per_m2": null}, "Pu": {"Vzz_1e21_V_per_m2": null}, "S1": {"Vzz_1e21_V_per_m2": -0.4, "asymmetry": 0.81, "isotope": "33S", "quadrupole_coupling_size_MHz": 0.674, "highest_NQR_line_MHz": 0.372}, "S2": {"Vzz_1e21_V_per_m2": -0.53, "asymmetry": 0.64, "isotope": "33S", "quadrupole_coupling_size_MHz": 0.892, "highest_NQR_line_MHz": 0.475}}}, "ground_state": {"method": "r²SCAN+rVV10", "program": "dft", "energy_above_hull_meV_per_atom": 0, "magnetic_order": "ferromagnetic", "kind_of_order_is_decided_in_this_method": false}, "notes_on_the_results": {"notes": ["In 10²¹ V/m², Vzz comes out as +11.4 (asymmetry 0.33) at U and −10.4 (asymmetry 0.97) at Pu. That isn't given as a value, since the f shell may be partly filled, and this calculation can't be relied on for which of its orbitals are filled.", "Where the asymmetry is near 1, Vzz's sign and axis say little.", "The remaining notes are on the crystal's structure and ground state.", "The magnetic order is undecided, since the states that were compared may fill their orbitals differently."]}, "run_times": {"this_property": ["r²SCAN+rVV10 single point with electric field gradients (12 atoms, 180 k-points, spin-polarised): 5.2 min on 16 vCPUs (AMD EPYC)."]}}